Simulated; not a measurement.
{"formula": "Mn3O4", "space_group": "C2/m", "property": "relaxed structure and formation energy", "method": {"name": "r²SCAN+U (U = 1.7 eV on Mn)", "program": "dft", "known_error": "On oxides and halides with a U in our tests, it missed measured formation enthalpies by 0.03 eV per atom and volumes by 1% on average. Its competing phases and elements may have used any of our builds. Put on one zero, their energies agreed within 0.13 meV per atom in nine of ten, but about one magnetic run in fifty ended in another state."}, "notes": ["A learned potential took the relaxation's first steps, and DFT finished it. No distortion of lower symmetry was looked for, except any that an order of spins or orbitals brings, so the crystal may be unstable against one.", "The hull is built from a list of measured and predicted phases of these elements, in the same method. Most of those were relaxed by a learned potential and then loosely by DFT, which in a few left the potential's cell as it was.", "The energies of the metals with a U, and of O₂, F₂ and Cl₂, each have a shift that is fitted to measured formation enthalpies.", "A label such as Mn1 counts that element's sites, in the structure's order.", "The formation energy is relative to Mn's fitted energy and O₂'s fitted energy.", "In our tests on oxides, the gap in r²SCAN with a U missed measured ones by 0.5 eV on average, and was about as often too wide as too narrow.", "r²SCAN+U can choose the wrong magnetic order, or give one to a crystal that really has none."], "caution": "Some of these results are doubtful; see the notes after them.", "values": {"formation_energy_eV_per_atom": -2.034, "energy_above_hull_meV_per_atom": 27, "band_gap_eV": 0.98, "gap_is_direct": false, "least_direct_gap_eV": 1.11, "density_g_per_cm3": 4.86, "volume_Å3_per_atom": 11.16, "magnetic_order": "ferrimagnetic", "kind_of_order_is_decided_in_this_method": true, "net_moment_μB_per_formula_unit": 0.0, "dimensions_of_bonding": 3, "is_polar": false, "nearest_neighbours_Å": {"Mn–O": 1.88}, "neighbours": {"Mn1": "6 O (4 at 1.95 and 2 at 2.25 Å) [MnO₆ octahedron, uneven bonds, angles 80 to 100°]", "Mn2": "6 O (2 at 1.88 and 4 at 2.13 Å, the nearest two 180° apart) [MnO₆ octahedron, uneven bonds, angles 78 to 102°]", "Mn3": "6 O (2 at 1.94, 2 at 1.97 and 2 at 2.20 Å) [MnO₆ octahedron, uneven bonds, angles 82 to 98°]", "Mn4": "4 O (1 at 2.01, 1 at 2.06 and 2 at 2.07 Å) [MnO₄ tetrahedron]", "O1 and O2": "4 Mn at 1.88 to 2.25 Å", "O3": "4 Mn at 1.95 to 2.13 Å"}, "shortest_distances_of_other_pairs_Å": {"Mn–Mn": 3.0}, "lowest_mixture_of_other_formulas": [{"formula": "Mn2O3", "space_group": "Pbca", "share_of_atoms": 0.714, "formation_energy_eV_per_atom": -2.018, "structure_is_from": "the Materials Project"}, {"formula": "MnO", "space_group": "Fm-3m", "share_of_atoms": 0.286, "formation_energy_eV_per_atom": -1.97, "structure_is_from": "the Materials Project"}], "energy_above_that_mixture_meV_per_atom": -30}, "measured": ["Measured on Mn3O4 (I41/amd): density 4.83 g/cm³.", "Measured on Mn3O4 (hausmannite, I41/amd): density 4.8 g/cm³ (artificial oxide, specific gravity).", "Measured on Mn3O4 (tetragonal, I41/amd): density 4.84 g/cm³ (298 K).", "Measured on Mn3O4 (hausmannite, I41/amd): formation enthalpy -1387 kJ/mol, or -2.053 eV/atom (298 K).", "Measured on Mn3O4 (I41/amd): formation enthalpy -1387.8 kJ/mol, or -2.0548 eV/atom (298 K).", "Measured on Mn3O4 (spinel): saturation moment per atom 0.264 μB.", "Measured on Mn3O4 (I41/amd): volume 11.16 Å³/atom (diffraction).", "Measured on Mn3O4 (I41/amd): volume 11.21 Å³/atom (diffraction)."], "structure": {"cell": {"a": 10.363, "b": 6.081, "c": 6.094, "beta": 125.53}, "sites": [["Mn", "2a", 0, 0, 0], ["Mn", "2c", 0, 0, 0.5], ["Mn", "4e", 0.25, 0.25, 0], ["Mn", "4i", 0.38, 0, 0.6237], ["O", "4i", 0.2226, 0, 0.7152], ["O", "4i", 0.2647, 0, 0.2121], ["O", "8j", 0.018, 0.2203, 0.7874]], "relaxed_in": "r²SCAN+U (U = 1.7 eV on Mn)", "before_relaxation": {"source": "a guess, made by putting other elements into another crystal's structure, and relaxing or resizing it with learned potentials", "space_group": "C2/m", "cell": {"a": 10.494, "b": 5.996, "c": 5.999, "beta": 124.84}, "sites": [["Mn", "2a", 0, 0, 0], ["Mn", "2c", 0, 0, 0.5], ["Mn", "4e", 0.25, 0.25, 0], ["Mn", "4i", 0.3791, 0, 0.6264], ["O", "4i", 0.2205, 0, 0.7109], ["O", "4i", 0.2617, 0, 0.2154], ["O", "8j", 0.0201, 0.2258, 0.7878]]}}, "notes_on_the_results": {"notes": ["Through their 6 O, Mn1 to Mn3 each share edges with 6 Mn, and corners with 6 Mn (Mn–O–Mn 111 to 132°). Through its 4 O, Mn4 shares corners with 12 Mn (Mn–O–Mn 111 to 132°).", "The crystal lies 27 meV per atom above another structure of this formula, a measured one (COD 9001963) in space group I4_1/amd. That structure has a formation energy of −2.061 eV per atom and 11.3 Å³ per atom, and is listed with 14 atoms in its primitive cell. On its own mesh of k-points, that structure's gap is 1.5 eV in r²SCAN+U (a full calculation may find another magnetic order, and a gap that differs by about 1 eV).", "The relaxed crystal is itself among the listed phases, one built by analogy with a form of Co₃O₄.", "Occupations of the d shells' natural orbitals, out of 1 for each spin, with U = 1.7 eV on Mn: Mn1, majority 1.00 × 2, 0.99, 0.98, 0.47 and minority 0.25, 0.15, 0.08, 0.07, 0.06; Mn2, majority 1.00, 0.99 × 3, 0.47 and minority 0.24, 0.14, 0.09 × 2, 0.04; Mn3, majority 1.00, 0.99 × 2, 0.98, 0.47 and minority 0.24, 0.16, 0.08, 0.07, 0.06; Mn4, majority 1.00, 0.99, 0.98 × 3 and minority 0.08, 0.07 × 2, 0.04, 0.03.", "The electrons with a U may settle in several states, and this is the lowest that a search found in this cell.", "The band gap runs from the top of the valence bands at Γ in the spin of the negative moments to the bottom of the conduction bands at the zone-boundary point k = (1, 0, 0) in the other. The least direct gap within one spin lies at the zone-boundary point k = (1, 0, 0). Here k is in the reciprocal axes of the conventional cell."]}, "run_times": {"relaxation_and_ground_state": ["The learned potential PET-OMat, first guess at the structure, which DFT may not use (14 atoms): 12 s on 4 vCPUs (AMD EPYC).", "r²SCAN+U single point, 17 runs (14 atoms, spin-polarised): from 13 s (3×3×3 k-mesh, light settings) to 39 s (5×5×5 k-mesh, light settings) on 4 vCPUs (Intel Xeon), summing to 7.2 min.", "r²SCAN+U single point, 16 runs (spin-polarised): from 11 s (14 atoms, 5×5×5 k-mesh, light settings) to 32 s (28 atoms, 64 k-points, light settings) on 16 vCPUs (Intel Xeon), summing to 5.6 min.", "r²SCAN+U search for the lowest filling of the orbitals, 2 runs (14 atoms, 16 k-points, spin-polarised, light settings): 16 to 66 s each on 4 vCPUs (Intel Xeon).", "r²SCAN+U relaxation, 6 runs (spin-polarised): from 21 s (14 atoms, 5×5×5 k-mesh, 8 steps) to 68 s (28 atoms, 32 k-points, 8 steps) on 16 vCPUs (Intel Xeon), summing to 3.5 min.", "r²SCAN+U single point with band energies, 3 runs (14 atoms, 6×6×6 k-mesh, spin-polarised): from 21 s (bands at 11 k-points) to 58 s (bands at 239 k-points) on 16 vCPUs (Intel Xeon), summing to 1.9 min.", "Together these used 3.5 vCPU-hours."]}}